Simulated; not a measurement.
{"formula": "NaLiSbCl6", "space_group": "P-31c", "property": "refractive index and optical absorption", "method": {"name": "r²SCAN+rVV10 by independent particles, moved to HSE06's gap, without excitons, local fields, phonons or spin–orbit coupling", "program": "dft", "known_error": "We have no test on magnets, and in our tests on 54 other crystals with direct gaps over 1.2 eV, it missed the refractive index measured below the gap by 3% on average."}, "notes": ["In a magnet one shift for all transitions is crude, and those within an ion's own shell, which colour many such crystals, are missing. If p, d or f levels of Sb form a band edge, spin–orbit coupling mixes them, which can brighten a weak or forbidden transition, though not one that parity forbids, and can shrink the spread between polarisations.", "The onsets share the error of HSE06's gap. We have no test on such magnets, and in our tests on 44 magnetic insulators of 3d metals HSE06 missed the measured gap by 0.7 eV on average.", "The remaining notes are on the crystal's structure and ground state.", "r²SCAN+rVV10 can choose the wrong magnetic order, or give one to a crystal that really has none."], "caution": "The crystal's structure or ground state is in some doubt; see the notes after the results.", "structure": {"cell": {"a": 6.449, "c": 12.102}, "sites": [["Na", "2b", 0, 0, 0], ["Li", "2c", "1/3", "2/3", 0.25], ["Sb", "2d", "2/3", "1/3", 0.25], ["Cl", "12i", 0.0015, 0.3566, 0.6312]], "relaxed_in": "r²SCAN+rVV10", "starting_structure": "a calculated one from the Alexandria database"}, "values": {"refractive_index_at_long_wavelengths": 1.91, "electronic_permittivity": 3.64, "refractive_index_at_589_nm": 2.0, "refractive_index_at_589_nm_by_polarisation": {"across c": 2.01, "along c": 1.97}, "birefringence_at_long_wavelengths": 0.027, "birefringence_at_589_nm": 0.032, "abbe_number": null, "onset_of_direct_absorption_at_1_per_μm_eV": 2.68, "onset_above_band_gap_eV": 1.88, "onset_of_direct_absorption_at_10_per_μm_eV": 4.82, "direct_absorption_at_589_nm_per_μm": 0, "efficiency_of_an_ideal_solar_cell_0.5_μm_thick_by_direct_absorption_percent": 1.8}, "ground_state": {"method": "r²SCAN+rVV10", "program": "dft", "energy_above_hull_meV_per_atom": 48, "magnetic_order": "ferromagnetic", "kind_of_order_is_decided_in_this_method": false}, "notes_on_the_results": {"notes": ["Every transition is moved up by 0.78 eV, which makes the least direct gap 2.62 eV, as in HSE06. The band gap in HSE06 is 0.80 eV, and without a phonon or the flip of a spin nothing is absorbed between the two.", "The transition across r²SCAN+rVV10's least direct gap, at Γ, is weak: its Kane energy 2|p|²/m is 0.43 eV, as a mean over polarisations (0.00 across c and 1.3 along c). The first transition at that point whose mean Kane energy is 1 eV or more lies 0.14 eV higher.", "Some polarisation reaches 1 per μm at 2.62 eV, and at 2.74 eV all of them do, a spread of 0.12 eV. By axis, it is first reached at 2.74 eV across c and 2.62 eV along c.", "Up to 10 eV, the mean ε₂, smoothed by 0.1 eV, has peaks of 0.91 at 3.2 eV, 5.2 at 5.1 eV, 4.2 at 6.0 eV and 6.3 at 7.9 eV.", "The mean index rises by 0.1204 from 656 to 486 nm, for an Abbe number of 8.3, which doesn't count, since the crystal absorbs at or near those wavelengths.", "Sunlight (AM1.5G) offers 54.4 mA/cm² above the band gap of 0.80 eV, of which a film 500 nm thick on a mirror, with no reflection at its front, absorbs 4.3 by direct transitions. With only the radiative loss of a perfect absorber with that gap, a film's efficiency would be 1.8%.", "The remaining notes are on the crystal's structure and ground state.", "The magnetic order is undecided, since the lowest states are too close to rank with confidence.", "The gap depends on the order: in r²SCAN+rVV10 and on the same k-points, another state, with opposed spins and no net moment, has a gap that is 0.06 eV wider.", "In r²SCAN+rVV10, a gap as narrow as this crystal's is often half the real one, or less.", "By the formula's charges, its Sb has a partly filled s shell, so in the real crystal those ions may split into two valences, and have no moments. In our tests the lowest forms of BaBiO₃, SrBiO₃ and BiO₂ had two Bi sites and no moments."]}, "run_times": {"this_property": ["HSE06 single point with band energies (18 atoms, 32 k-points, bands at 4 k-points, spin-polarised): 83 s on 16 vCPUs (Intel Xeon).", "r²SCAN+rVV10 single point with independent-particle optics (18 atoms, 144 k-points, 150 bands, k·p interpolation between the k-points, spin-polarised): 67 s on 16 vCPUs (Intel Xeon).", "r²SCAN+rVV10 single point with independent-particle optics (18 atoms, 144 k-points, 1 k-point for the optics, 32 empty bands, spin-polarised): 61 s on 16 vCPUs (Intel Xeon).", "Together these used 56 vCPU-minutes."]}}